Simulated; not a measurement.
{"formula": "ScAl7N8", "space_group": "Cm", "property": "a dopant's or impurity's charge states, levels and formation energy", "of": {"defect": "Hf on Sc's site"}, "series": ["Guests on Sc's site in ScAl7N8 (Cm)", "Hf on Sc's site in different crystals"], "results": {"r²SCAN": {"method": {"name": "r²SCAN supercell at one k-point, searched from several starting structures in PBEsol, corrected for its size, and set against HSE06's band edges, with the energies of the states that are stable or nearly so from a larger supercell of 128 atoms", "program": "VASP 6.6.1 for the supercells and the alignment of the band edges, and our DFT code for the host's permittivities, gap in HSE06 and competing phases, with our own scripts for the search, the relaxations and the size correction", "known_error": "As it's run here, against 33 measured levels of 4d and 5d metals on a site (21 in Si or Ge), this method was 0.18 eV off on average, or 14% of the gap (35% at worst), and mostly too high, where guessing mid-gap is 26% off. Any that it didn't find in the gap (5) count as at its edge. That passed our mark. As it's run here, 16 levels of single donors were 0.12 eV from measured ones on average, or 39% of their mean depth. It gave no value for 4 more, which may be the harder ones. The tests of the method as it's run here weren't blind: the calculation, and our rules for which values count, were refined after results on those cases had been seen, though nothing was fitted to them. With earlier builds and no larger supercell, a blind test missed our pass mark on 20 donors, whose depths were 0.15 eV from measured ones on average (75% of the mean depth). Formation energies were checked only for 8 interstitial 3d metals in Si, and were 0.43 eV (16%) from measured ones on average, and mostly too low.", "formation_energies": "They are VASP's, all raised by 0.21 eV, which is our DFT code's difference from it on single points at a charge of +1, each with its own elements. That is because VASP's PAW files here are lighter."}, "values": {"host_band_gap_in_HSE06_eV": 5.35, "stable_charges": [1, 0], "further_charges_may_be_stable": true, "transition_levels": [{"charges": "+1/0", "rests_on": "the carrier's orbital in the distorted cell without it, which avoids self-interaction", "above_valence_band_eV": 4.8, "below_conduction_band_eV": 0.54, "kind": "electron localised at the defect"}], "formation_energy_with_fermi_level_at_valence_band_top_eV": {"+1": -2.17, "0": 2.63, "-1": 8.33, "-2": 14.25}, "formation_energy_with_fermi_level_in_mid_gap_eV": 0.5, "growth_for_these_energies": {"favours_the_defect": "most", "chemical_potentials_from_elements_at_0_K_eV": {"Hf": -1.7, "Sc": -1.31}, "in_equilibrium_with": ["the phases into which the crystal would decompose, in its place", "solid ScN from the Materials Project", "solid Sc₁₉HfN₂₀ (structure from our own calculations)"]}, "unpaired_electrons": {"+1": 0, "0": 1}, "capture_of_a_carrier": {"charge_before": 0, "captures": "hole", "zero_phonon_line_eV": 4.8, "relaxation_energy_eV": 0.69, "mean_phonon_energy_meV": 80, "huang_rhys_factor": 8.5, "classical_barrier_to_nonradiative_capture_eV": 6.18, "emission_peak_if_radiative_eV": 4.12, "emission_width_at_300_K_eV": 0.58}}, "bader_charges": {"method": "Bader's partition of r²SCAN's density in our DFT code, on VASP's structures and spins, in units of e. They are usually much smaller than formal charges.", "by_the_cell's_charge": {"+1": {"guest": 2.33, "atom_that_it_replaces": 1.87, "nearest_neighbours": [{"element": "N", "count": 4, "mean_charge": -2.27, "in_the_perfect_crystal": -2.34}]}}}, "second_code": {"method": "Our DFT code repeated the stable states in r²SCAN as single points on VASP's structures and spins, with its own PAW files and its own energies of the elements. It then searched each for a lower electronic state, with the spin free and the atoms held. The structures, the band edges, any change in a larger supercell and any hydrogen-like estimate are taken from the first calculation, so those aren't checked. For a localised carrier only the closed shell at its structure was repeated, since its energy is taken from that.", "levels_above_valence_band": {"(+1/0)": {"VASP_eV": 4.8, "dft_eV": 4.8, "difference_as_percent_of_the_gap": 0.0}}, "formation_energy_from_the_elements_in_mid_gap": {"dft_eV": 0.12}, "search_by_charge": {"+1": "It found no state more than 0.05 eV lower."}}}, "HSE06": {"method": {"name": "HSE06 supercell at one k-point, with the atoms relaxed from where r²SCAN left them after a search in PBEsol, and corrected for its size, with r²SCAN's changes of energy in a larger supercell of 128 atoms", "program": "Our DFT code, after the semilocal runs in VASP 6.6.1, with our own scripts for the search, the relaxations and the size correction", "known_error": "As it's run here, against 33 measured levels of 4d and 5d metals on a site (21 in Si or Ge), this method was 0.12 eV off on average, or 10% of the gap (32% at worst), and mostly too high, where guessing mid-gap is 26% off. Any that it didn't find in the gap (6) count as at its edge. That passed our mark. As it's run here, 19 levels of single donors were 0.10 eV from measured ones on average, or 32% of their mean depth. It gave no value for 1 more, which may be the harder ones. The tests of the method as it's run here weren't blind: the calculation, and our rules for which values count, were refined after results on those cases had been seen, though nothing was fitted to them. With an earlier build of VASP, no larger supercell and the atoms held, a blind test missed our pass mark on 20 donors, whose depths were 0.13 eV from measured ones on average (59% of the mean depth)."}, "values": {"host_band_gap_eV": 5.35, "stable_charges": [1, 0], "further_charges_may_be_stable": true, "transition_levels": [{"charges": "+1/0", "above_valence_band_eV": 4.9, "below_conduction_band_eV": 0.44}], "capture_of_a_carrier": {"charge_before": 0, "captures": "hole", "zero_phonon_line_eV": 4.9, "relaxation_energy_eV": 1.16, "mean_phonon_energy_meV": 72, "huang_rhys_factor": 16.1, "classical_barrier_to_nonradiative_capture_eV": 3.02, "emission_peak_if_radiative_eV": 3.74, "emission_width_at_300_K_eV": 0.72}}}, "DD-RSH-CAM": {"method": {"name": "DD-RSH-CAM supercell at one k-point, with the atoms relaxed from where r²SCAN left them after a search in PBEsol, and corrected for its size, with r²SCAN's changes of energy in a larger supercell of 128 atoms", "program": "Our DFT code, after the semilocal runs in VASP 6.6.1, with our own scripts for the search, the relaxations and the size correction", "known_error": "As it's run here, against 31 measured levels of 4d and 5d metals on a site (21 in Si or Ge), this method was 0.17 eV off on average, or 13% of the gap (32% at worst), and mostly too high, where guessing mid-gap is 25% off. Any that it didn't find in the gap (6) count as at its edge. That passed our mark. It gave no value for 2 more. As it's run here, 20 levels of single donors were 0.15 eV from measured ones on average, or 50% of their mean depth, and mostly too deep. The tests of the method as it's run here weren't blind: the calculation, and our rules for which values count, were refined after results on those cases had been seen, though nothing was fitted to them. With an earlier build of VASP, no larger supercell and the atoms held, a blind test missed our pass mark on 17 donors, whose depths were 0.19 eV from measured ones on average (79% of the mean depth)."}, "values": {"host_band_gap_eV": 6.0, "stable_charges": [1, 0, -1], "further_charges_may_be_stable": true, "transition_levels": [{"charges": "+1/0", "above_valence_band_eV": 5.45, "below_conduction_band_eV": 0.56}, {"charges": "0/-1", "above_valence_band_eV": 5.98, "below_conduction_band_eV": 0.02}], "capture_of_a_carrier": {"charge_before": 0, "captures": "hole", "zero_phonon_line_eV": 5.45, "relaxation_energy_eV": 1.19, "mean_phonon_energy_meV": 73, "huang_rhys_factor": 16.2, "classical_barrier_to_nonradiative_capture_eV": 3.81, "emission_peak_if_radiative_eV": 4.26, "emission_width_at_300_K_eV": 0.74}}}}, "formation_energy_from_the_elements_in_mid_gap": {"about": "The guest comes from its element at 0 K, and any atom that it replaces returns to its own, so no compound limits their chemical potentials. The Fermi level is in the middle of HSE06's gap, and each method has its own lowest charge there. The elements have r²SCAN's structures and magnetic orders in each method, but for weak moments and moves worth under 0.05 eV, and any change that r²SCAN found in a larger supercell is added in each. Unless it's noted otherwise, the r²SCAN and rev-vdW-DF2 values are VASP's, shifted by our DFT code's difference from it on single points in r²SCAN. The HSE06 value comes from the same code and supercells as its levels, with no dispersion forces. The rev-vdW-DF2 value comes from single points in VASP on r²SCAN's structures and spins, at each charge within 0.5 eV of the lowest in r²SCAN. HSE06's and rev-vdW-DF2's formation energies haven't been checked against measurements. HSE06's value rests on elemental Hf and Sc, and a hybrid is poorly suited to a metal with partly filled d bands. The shift of VASP's values is 0.21 eV upwards.", "r²SCAN": {"program": "VASP, shifted towards our DFT code", "charge": 1, "energy_eV": 0.12}, "HSE06": {"program": "our DFT code", "charge": 1, "energy_eV": 0.31, "by_charge_with_fermi_level_at_valence_band_top_eV": {"+1": -2.36, "0": 2.54}}, "rev-vdW-DF2": {"program": "VASP, shifted towards our DFT code", "charge": 1, "energy_eV": 0.36}, "agreement": {"on_the_sign": "they agree", "spread_eV": 0.24, "spread_as_percent_of_the_mean_size": 91}}, "explaining_quantities": {"about": "These are for the first supercell, and the charges that came out stable, except those whose energy is only an estimate. Each functional relaxes from the last one's structure, and stops once it's predicted to gain under 8 meV more (16 in r²SCAN, after its first step), so distances may be a few hundredths of an Å off its own minimum, or still the last one's. One k-point can split bonds that should be equal, by as much as 6% for a soft centre in a narrow gap, and so a splitting of that size doesn't show a real distortion. A guest's move off its site may be false too. Orbitals are Kohn–Sham ones at the supercell's one k-point, which misses the band edges, and count from that functional's own valence-band top with no correction for the cell's charge, so they aren't transition levels. The nearest atoms needn't all be bonded.", "host_band_edges_on_r²SCAN's_structure_with_the_mean_potentials_aligned": {"r²SCAN": {"valence_band_top_eV": 0.0, "conduction_band_bottom_eV": 4.67}, "HSE06": {"valence_band_top_eV": -0.62, "conduction_band_bottom_eV": 4.72}}, "host_static_permittivity_in_r²SCAN_principal_values": [8.4, 8.5, 10.1], "r²SCAN": {"moments_and_shares": "within VASP's atomic spheres", "nearest_atoms_of_the_replaced_atom_Å": {"N": [2.03, 2.03, 2.04, 2.07]}, "by_charge": {"+1": {"no_atom_moved_in_this_functional": true, "nearest_atoms_Å": {"N": [2.01, 2.02, 2.02, 2.05]}, "guest_off_its_site_Å": 0.01, "largest_move_of_a_host_atom_Å": 0.03, "the_cell's_moment_μB": 0, "highest_filled_orbital": {"eV": -0.09, "percent_on_the_guest": 0}, "lowest_empty_orbital": {"eV": 5.04, "percent_on_the_guest": 44}}, "0": {"nearest_atoms_Å": {"N": [2.03, 2.03, 2.09, 2.17]}, "guest_off_its_site_Å": 0.14, "largest_move_of_a_host_atom_Å": 0.07, "percent_of_the_trapped_carrier_on_the_guest": 74}}}, "HSE06": {"moments_and_shares": "Hirshfeld's and Voronoi's, in our DFT code", "nearest_atoms_of_the_replaced_atom_Å": {"N": [2.02, 2.02, 2.03, 2.07]}, "by_charge": {"+1": {"nearest_atoms_Å": {"N": [2.01, 2.02, 2.02, 2.05]}, "guest_off_its_site_Å": 0.01, "largest_move_of_a_host_atom_Å": 0.03, "the_cell's_moment_μB": 0, "highest_filled_orbital": {"eV": -0.12, "percent_on_the_guest": 0}, "lowest_empty_orbital": {"eV": 5.87, "percent_on_the_guest": 21}}, "0": {"nearest_atoms_Å": {"N": [2.02, 2.03, 2.07, 2.1]}, "guest_off_its_site_Å": 0.12, "largest_move_of_a_host_atom_Å": 0.12, "the_cell's_moment_μB": 1, "moment_on_the_guest_μB": 0.29, "highest_filled_orbital": {"eV": 4.1, "percent_on_the_guest": 23}, "lowest_empty_orbital": {"eV": 5.88, "percent_on_the_guest": 24}}}}, "DD-RSH-CAM": {"moments_and_shares": "Hirshfeld's and Voronoi's, in our DFT code", "nearest_atoms_of_the_replaced_atom_Å": {"N": [2.02, 2.02, 2.03, 2.07]}, "by_charge": {"+1": {"nearest_atoms_Å": {"N": [2.01, 2.02, 2.02, 2.05]}, "guest_off_its_site_Å": 0.01, "largest_move_of_a_host_atom_Å": 0.03, "the_cell's_moment_μB": 0, "highest_filled_orbital": {"eV": -0.14, "percent_on_the_guest": 0}, "lowest_empty_orbital": {"eV": 6.78, "percent_on_the_guest": 17}}, "0": {"nearest_atoms_Å": {"N": [2.02, 2.03, 2.07, 2.11]}, "guest_off_its_site_Å": 0.12, "largest_move_of_a_host_atom_Å": 0.11, "the_cell's_moment_μB": 1, "moment_on_the_guest_μB": 0.28, "highest_filled_orbital": {"eV": 4.29, "percent_on_the_guest": 23}, "lowest_empty_orbital": {"eV": 6.79, "percent_on_the_guest": 24}}, "-1": {"nearest_atoms_Å": {"N": [2.02, 2.04, 2.08, 2.19]}, "guest_off_its_site_Å": 0.19, "largest_move_of_a_host_atom_Å": 0.26, "the_cell's_moment_μB": 0, "highest_filled_orbital": {"eV": 4.34, "percent_on_the_guest": 19}, "lowest_empty_orbital": {"eV": 6.79, "percent_on_the_guest": 24}}}}}, "structure": {"host": {"relaxed_in": "r²SCAN", "relaxed_by": "our DFT code", "cell": {"a": 10.037, "b": 6.322, "c": 7.426, "beta": 132.42}, "sites": [["Sc", "2a", 0, 0, 0], ["Al", "2a", 0.0914, 0, 0.6677], ["Al", "2a", 0.5068, 0, 0.0055], ["Al", "2a", 0.5827, 0, 0.6645], ["Al", "4b", 0.2545, 0.253, 0.5017], ["Al", "4b", 0.3413, 0.2476, 0.1728], ["N", "2a", 0.2063, 0, 1.0004], ["N", "2a", 0.2828, 0, 0.6684], ["N", "2a", 0.7005, 0, 0.0034], ["N", "2a", 0.7621, 0, 0.6476], ["N", "4b", 0.0329, 0.2643, 0.1804], ["N", "4b", 0.4455, 0.2523, 0.5034]], "starting_structure": "an ordered model of a disordered alloy, made by putting other elements into a structure from the Materials Project or the Crystallography Open Database and relaxing it with the learned potential PET-OMat"}, "defect_in_r²SCAN": {"supercell_vectors_Å": [[-5.012, 6.322, 5.48], [5.012, 6.322, -5.48], [-5.026, 6.322, -5.484]], "the_16_nearest_atoms_from_the_guest_by_charge_Å": {"+1": [["N", -0.57, 1.66, 0.98], ["N", -0.57, -1.67, 0.98], ["N", -0.62, -0.01, -1.92], ["N", 2.05, -0.01, 0.0], ["N", -3.0, 0.0, 0.02], ["Al", -2.48, 1.6, 0.95], ["Al", -2.48, -1.61, 0.95], ["Al", -2.53, 0.0, -1.85], ["Al", 0.04, 1.58, -2.75], ["Al", 2.58, 1.58, 0.96], ["Al", 0.04, -1.58, -2.75], ["Al", 0.05, 3.18, 0.02], ["Al", 2.58, -1.59, 0.96], ["Al", 0.05, -3.19, 0.02], ["Al", 2.6, 0.0, -1.85], ["Al", 0.05, 1.6, 2.77]], "0": [["N", -0.44, 1.74, 0.93], ["N", -0.44, -1.75, 0.93], ["N", -0.52, 0.0, -2.03], ["N", 2.17, 0.0, -0.02], ["N", -2.86, 0.0, -0.05], ["Al", -2.34, 1.61, 0.91], ["Al", -2.33, -1.61, 0.91], ["Al", -2.39, 0.0, -1.92], ["Al", 0.18, 1.61, 2.7], ["Al", 0.18, -1.61, 2.7], ["Al", 0.17, 1.56, -2.79], ["Al", 0.17, -1.56, -2.79], ["Al", 0.19, 3.2, -0.04], ["Al", 0.19, -3.2, -0.04], ["Al", 2.69, 1.56, 0.9], ["Al", 2.69, -1.56, 0.9]]}}}, "notes": {"on all the methods": ["Charges from +1 to −3 were calculated, in a supercell of 64 atoms whose images lie 9.8 Å apart. There, at one mean-value k-point, away from Γ, VASP relaxed 48 defect structures with PBEsol, and then, with r²SCAN, the best at each charge that the defect held. A relaxation stops, often at its first step in the second functional, once it is predicted to gain under 4 meV more in the first or 8 meV in the second (16 after its first step), and that gain is counted. One that runs out of steps may have up to 50 meV left. The size correction (after Kumagai and Oba) uses a static permittivity of 8.4 to 10.1 by axis. Of the structures in PBEsol, 20 began from random distortions, at charges of +1, 0 and −1. Where PBEsol left other forms near the best there, the lowest few were relaxed in r²SCAN too. Last, two in PBEsol began from the best structure of a nearby charge. That stage found no clearly lower state that is counted.", "Only the nearest neighbours are listed, so longer bonds may be left out.", "Every value leaves out spin–orbit coupling, which in r²SCAN hardly changes the host's gap. It is strong in the 5d shell of Hf, so any level or spin that involves that shell is less sure.", "The host was relaxed with its symmetry kept. On a coarser k-mesh that both codes took, VASP's gap with the supercell's PAW files differs from our DFT code's in HSE06 by −0.011 eV (−0.2%), and in DD-RSH-CAM by −0.051 eV (−0.8%). The conduction-band bottom is set by our DFT code's gap, so depths below it from VASP's cells would change by as much against VASP's own.", "DD-RSH-CAM's share of exact exchange comes from the electronic permittivity in r²SCAN, and wasn't made self-consistent. Fitted to the screening in the random-phase approximation on r²SCAN's bands, its inverse range is 1.42 Å⁻¹.", "The search can still miss a lower structure. In 91 settled defects of a random sample, twelve further random starting structures at each charge that they held lowered the least energy at some Fermi level by over 0.1 eV in 11, in r²SCAN's first supercell. The median of those falls was 0.4 eV (17% of the gap), and the largest 1.9 eV. Counting unstable charges too, 27 of 424 states fell by over 0.1 eV. This record's values include no such further random structures.", "To scale any error here, 0.1 eV is 1.9% of this crystal's gap in HSE06. The tests and other runs of ours that the methods' notes cite mostly used earlier builds of the programs."], "on r²SCAN": ["Aligned by the mean electrostatic potential, HSE06's valence-band top lies 0.62 eV below r²SCAN's, and its conduction-band bottom 0.05 eV above r²SCAN's, whose gap is 4.67 eV with the supercell's settings. Unless it is said below, a deep level stays put while those edges move, so its depth changes by that edge's shift.", "With r²SCAN, VASP also relaxed the states that are stable or nearly so in a larger supercell, of 128 atoms whose images lie 11.9 Å apart, and corrected them likewise. That changed their energies by −0.01 eV at +1, −0.01 eV at 0, −0.03 eV at 0 with the electron trapped and +0.05 eV at −1. The results include those changes, while the structures and the relaxation that follows a capture are the first cell's. Any other charge takes the change of the nearest one that was repeated without a trapped carrier. Counting from the valence-band top, the first cell alone gave (+1/0) at 4.82 eV.", "At the level (+1/0) the electron is localised on a single Hf (one with 5 N neighbours). Its energy is taken from the orbital that it fills, in the distorted cell with that orbital empty, since r²SCAN would spread it out, and moves with the conduction-band bottom from r²SCAN to HSE06. It isn't known whether the defect can turn negative, since no starting structure put a second electron into the first one's distortion.", "At a charge of +1, it has 4 N at 2.01 to 2.05 Å, where Sc had 4 N at 2.02 to 2.07 Å. At a charge of 0 the defect has the localised electron. 74% of its orbital is on one Hf. The Hf's 5 bonds to N, of 2.01 to 3.00 Å, change by between −0.14 and +0.12 Å.", "These energies put the crystal 84 meV per atom above its competing phases of other formulas, so it is taken as level with them, which narrows the chemical potentials' range or fixes them.", "At a charge of 0 the defect can capture a hole from the valence-band top, which frees 4.80 eV. The atoms then move, by 1.9 amu^½ Å in mass-weighted distance, and give 0.69 eV to phonons, so the emission peaks at 4.12 eV. Of that relaxation, 0.23 eV is the correction for the cell's size, mostly for the ions' polarisation beyond it. The motion and its forces are only those within the cell. By the forces that set off that motion, the phonons' mean energy is 80 meV, and so the Huang–Rhys factor is 8.5. That makes the band 0.55 eV wide at half its height in the cold, and 0.58 eV at 300 K. The two states' parabolas cross 6.2 eV up, which is the classical barrier to capture without light. Any error in HSE06's gap passes into these energies. Stiff modes rule the phonons' mean energy, so the Huang–Rhys factor is a lower bound. This isn't the light of a transition within Hf's own d or f shells, which wasn't calculated. The hole is taken from its band's edge, though by this method it first traps itself in this crystal, by 0.40 eV, which would lower the zero-phonon line by as much. In our tests of an earlier version of this method in GaN, emission peaks were 0.15 to 0.9 eV too low, or 4 to 26% of its gap.", "Where Hf has a partly filled d or f shell, its levels are less sure, since r²SCAN misplaces such a shell.", "With the Fermi level at the valence-band top, the formation energy is 20.38 eV at a charge of −3. By these runs that charge is never stable, and in a larger cell the defect may not keep it.", "N₂ is taken as no richer than at 1000 K and 1 bar, and all else is at 0 K. With the Fermi level less than 2.17 eV above the valence-band top its energy is below zero, so it would form until it had pushed the Fermi level back. No growth is in equilibrium with so unstable a crystal. ", "HSE06 often makes so wide a gap too narrow, by a few tenths of an eV or, in the widest, by over 2 eV, so levels may lie further from one edge or both than is given, and one just inside the true gap may be missed. The edges' error also passes into the formation energies of charged states, and of those with a shallow or localised carrier.", "The chemical potentials rest on energies at 0 K in r²SCAN, by our DFT code, of the elements, the host and any competing phases, each relaxed within its symmetry and searched for lower magnetic states in small cells. Those phases were picked from lists of known and predicted crystals by earlier calculations and learned potentials' estimates, so one may have been missed. Unmeasured cells that seem to be only the host with a little of the guest weren't counted.", "The formation energy depends only on the difference between the two chemical potentials, and other pairs may give the same.", "The potentials depend on a compound of which our lists have no measured structure. If it isn't really so stable, the defect would usually cost less."], "on HSE06": ["Our DFT code then relaxed the perfect cell and seven of the defect's structures in HSE06, on the same lattice. The perfect cell's atoms moved by up to 0.01 Å, which gained 0.01 eV, and the defect's structures were given the same moves beforehand. The valence-band top and the gap of 5.35 eV are HSE06's by our DFT code for the crystal's own cell, whose atoms were relaxed likewise, but on a k-mesh and with its symmetry kept. That hardly changed the gap.", "At each structure's end our DFT code searched for a lower electronic state, with the net spin free. The atoms were held in that search, so it can miss a state that is lower only once they have moved. For the states that count it found none more than 0.03 eV lower.", "With r²SCAN, VASP also relaxed the states that are stable or nearly so in a larger supercell, of 128 atoms whose images lie 11.9 Å apart, and corrected them likewise. That changed their energies by −0.01 eV at +1, −0.03 eV at 0 and +0.05 eV at −1. HSE06 wasn't run in that cell, and its energies at those charges are given the same changes. Any other charge takes the change of the nearest one that was repeated without a trapped carrier. Where its own electron is spread and not trapped, that state takes the change of the one without it.", "As the Fermi level rises through the gap, the defect's charge goes from +1 to 0. (+1/0) lies 4.90 eV above the valence-band top and 0.44 eV below the conduction-band bottom. No negative state was found to be stable in the gap (but no starting structure put a second electron into the first one's distortion).", "Counting from the valence-band top, the study from r²SCAN's energies, in the same gap, has (+1/0) at 4.80 eV. That study's energy at a charge of 0 isn't plain r²SCAN's, whose self-interaction tends to spread a carrier. The trapped electron's energy is taken from its orbital, as calculated in the same structure without that carrier.", "At a charge of +1, it has 4 N at 2.01 to 2.05 Å, where Sc had 4 N at 2.02 to 2.06 Å. At a charge of 0, with one unpaired electron and 42% of the atoms' spin on one Hf and one Al, it has 4 N at 2.02 to 2.10 Å, where Sc had 4 N at 2.02 to 2.06 Å.", "The defect's own relaxation in HSE06 gained 0.00 eV at +1, 0.02 eV at 0, 0.03 eV at −1, 0.02 eV at −2 and 0.01 eV at −3. With self-interaction taken out, the study in r²SCAN traps an electron 0.55 eV from the conduction-band bottom, at a charge of 0. Methods can differ by half an eV or more on such a carrier, even on one structure.", "At a charge of 0 the defect can capture a hole from the valence-band top, which frees 4.90 eV. The atoms then move, by 2.3 amu^½ Å in mass-weighted distance, and give 1.16 eV to phonons, so the emission peaks at 3.74 eV. Of that relaxation, 0.25 eV is the correction for the cell's size, mostly for the ions' polarisation beyond it. The motion and its forces are only those within the cell. By the forces that set off that motion, the phonons' mean energy is 72 meV, and so the Huang–Rhys factor is 16. That makes the band 0.68 eV wide at half its height in the cold, and 0.72 eV at 300 K. The two states' parabolas cross 3.0 eV up, which is the classical barrier to capture without light. Any error in HSE06's gap passes into these energies. Stiff modes rule the phonons' mean energy, so the Huang–Rhys factor is a lower bound. This isn't the light of a transition within Hf's own d or f shells, which wasn't calculated. This hybrid's light, as it's calculated here, wasn't checked against measurement.", "Where Hf has a partly filled d or f shell, its levels are less sure, since its starting structures and spins come from semilocal functionals, and a hybrid too can misplace such a shell.", "HSE06 often makes so wide a gap too narrow, by a few tenths of an eV or, in the widest, by over 2 eV, so levels may lie further from one edge or both than is given, and one just inside the true gap may be missed."], "on DD-RSH-CAM": ["Our DFT code then relaxed the perfect cell and eight of the defect's structures in DD-RSH-CAM, on the same lattice. The perfect cell's atoms moved by up to 0.01 Å, which gained 0.01 eV, and the defect's structures were given the same moves beforehand. The valence-band top and the gap of 6.00 eV are DD-RSH-CAM's by our DFT code for the crystal's own cell, whose atoms were relaxed likewise, but on a k-mesh and with its symmetry kept. That hardly changed the gap. DD-RSH-CAM's share of exact exchange falls from 100% at short range to 22% at long range, which is the inverse of the crystal's electronic permittivity, and is half way between at 0.3 Å.", "At each structure's end our DFT code searched for a lower electronic state, with the net spin free. The atoms were held in that search, so it can miss a state that is lower only once they have moved. For the states that count it found none more than 0.03 eV lower.", "With r²SCAN, VASP also relaxed the states that are stable or nearly so in a larger supercell, of 128 atoms whose images lie 11.9 Å apart, and corrected them likewise. That changed their energies by −0.01 eV at +1, −0.03 eV at 0 and +0.05 eV at −1. DD-RSH-CAM wasn't run in that cell, and its energies at those charges are given the same changes. Any other charge takes the change of the nearest one that was repeated without a trapped carrier. Where its own electron is spread and not trapped, that state takes the change of the one without it.", "As the Fermi level rises through the gap, the defect's charge goes from +1 to 0, then −1. (+1/0) lies 5.45 eV above the valence-band top and 0.56 eV below the conduction-band bottom. (0/−1) lies 5.98 eV above the valence-band top and 0.02 eV below the conduction-band bottom.", "Counting from the valence-band top, the study from r²SCAN's energies, in HSE06's gap of 5.3 eV, has (+1/0) at 4.80 eV. That puts (+1/0) 0.55 eV below HSE06's conduction-band bottom. That study's energy at a charge of 0 isn't plain r²SCAN's, whose self-interaction tends to spread a carrier. The trapped electron's energy is taken from its orbital, as calculated in the same structure without that carrier.", "At a charge of +1, it has 4 N at 2.01 to 2.05 Å, where Sc had 4 N at 2.02 to 2.06 Å. At a charge of 0, with one unpaired electron and 41% of the atoms' spin on one Hf and one Al, it has 4 N at 2.02 to 2.11 Å, where Sc had 4 N at 2.02 to 2.06 Å. At a charge of −1, it has 4 N at 2.02 to 2.19 Å, where Sc had 4 N at 2.02 to 2.06 Å.", "The defect's own relaxation in DD-RSH-CAM gained 0.00 eV at +1, 0.02 eV at 0, 0.04 eV at −1, 0.02 eV at −2 and 0.02 eV at −3. With self-interaction taken out, the study in r²SCAN traps an electron 0.55 eV from the conduction-band bottom, at a charge of 0. Methods can differ by half an eV or more on such a carrier, even on one structure.", "At a charge of 0 the defect can capture a hole from the valence-band top, which frees 5.45 eV. The atoms then move, by 2.3 amu^½ Å in mass-weighted distance, and give 1.19 eV to phonons, so the emission peaks at 4.26 eV. Of that relaxation, 0.25 eV is the correction for the cell's size, mostly for the ions' polarisation beyond it. The motion and its forces are only those within the cell. By the forces that set off that motion, the phonons' mean energy is 73 meV, and so the Huang–Rhys factor is 16. That makes the band 0.69 eV wide at half its height in the cold, and 0.74 eV at 300 K. The two states' parabolas cross 3.8 eV up, which is the classical barrier to capture without light. Any error in DD-RSH-CAM's gap passes into these energies. Stiff modes rule the phonons' mean energy, so the Huang–Rhys factor is a lower bound. This isn't the light of a transition within Hf's own d or f shells, which wasn't calculated. This hybrid's light, as it's calculated here, wasn't checked against measurement.", "Where Hf has a partly filled d or f shell, its levels are less sure, since its starting structures and spins come from semilocal functionals, and a hybrid too can misplace such a shell.", "No starting structure put a second electron into the first one's distortion, so a state with two may lie lower than any here, which would deepen its level or add one.", "The level (0/−1) lies so near the conduction-band bottom that the charge −1 may not be stable."]}, "run_times": ["HSE06 single point, with a search for lower states, in our DFT code, 2 runs (64 atoms): 74 to 113 s each on 8 vCPUs (AMD EPYC, Intel Xeon).", "HSE06 relaxation, with a search for lower states, in our DFT code, 8 runs (64 atoms): 65 to 533 s each on 8 vCPUs (AMD EPYC, Intel Xeon).", "HSE06 band edges of the host in our DFT code (16 atoms): 15 s on 16 vCPUs (AMD EPYC).", "HSE06 relaxation of the host's own cell in our DFT code (16 atoms): 73 s on 8 vCPUs (Intel Xeon).", "HSE06 band edges of the host in our DFT code (16 atoms): 43 s on 8 vCPUs (AMD EPYC).", "DD-RSH-CAM single point, with a search for lower states, in our DFT code, 2 runs (64 atoms): 198 to 470 s each on 8 vCPUs (AMD EPYC, Intel Xeon).", "DD-RSH-CAM relaxation, with a search for lower states, in our DFT code, 9 runs (64 atoms): 95 to 1,003 s each on 8 vCPUs (AMD EPYC, Intel Xeon).", "DD-RSH-CAM band edges of the host in our DFT code (16 atoms): 23 s on 16 vCPUs (AMD EPYC).", "DD-RSH-CAM relaxation of the host's own cell in our DFT code (16 atoms): 127 s on 8 vCPUs (Intel Xeon).", "DD-RSH-CAM band edges of the host in our DFT code (16 atoms): 192 s on 8 vCPUs (Intel Xeon).", "HSE06 single point of a reference in our DFT code, 2 runs (2 atoms): 32 to 78 s each on 8 vCPUs (AMD EPYC).", "r²SCAN single point, with a search for lower states, in our DFT code, 3 runs (64 atoms): 20 to 108 s each on 8 vCPUs (AMD EPYC, Intel Xeon).", "r²SCAN single point of a reference in our DFT code, 2 runs (2 atoms): 8 to 11 s each on 8 vCPUs (AMD EPYC)."]}